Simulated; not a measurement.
{"formula": "Rb3CuHg2Cl9", "space_group": "C2/m", "property": "magnetic ground state among collinear orders", "method": {"name": "r²SCAN+U+rVV10 (U = 3 eV on Cu)", "program": "dft", "known_error": "It can choose the wrong order, or give one to a crystal that really has none, and on three antiferromagnets of divalent Cu in our tests, r²SCAN with a U made the strongest coupling 1.3 to 1.9 times the measured one. Its competing phases and elements may have used any of our builds. Put on one zero, their energies agreed within 0.13 meV per atom in nine of ten, but about one magnetic run in fifty ended in another state."}, "notes": ["The moments are spins alone, and a site's is that within a sphere whose radius is about 0.4 of its atom's shortest bond.", "A label such as Cl4 counts that element's sites, in the structure's order.", "The values with spin–orbit coupling rest on a further run, with no atom moved and the spins started along c. All the others leave it out.", "In our tests on five chlorides and bromides, the gap in r²SCAN with a U was up to 1.5 eV too narrow.", "With a U, an order of the d orbitals can distort a crystal far more than it really does."], "caution": "Some of these results are doubtful; see the notes after them.", "values": {"magnetic_order": "antiferromagnetic", "kind_of_order_is_decided_in_this_method": true, "net_moment_μB_per_formula_unit": 0.0, "site_moments_μB": {"Cu": [0.54, -0.54], "Cl4": [0.06, -0.06]}, "with_spin_orbit": {"sizes_of_spin_moments_μB": {"Cu": 0.53}}, "without_it_on_the_same_k_points": {"sizes_of_spin_moments_μB": {"Cu": 0.54}}, "list_of_orders": [{"order": "the ground state's order (spins opposed in all of the Cu–Cu pairs at 7.16 Å, half at 7.30 Å and all at 8.85 Å)", "energy_meV_per_magnetic_atom": -11.5}, {"order": "spins opposed in none of the Cu–Cu pairs at 7.16 Å, none at 7.30 Å and all at 8.85 Å", "energy_meV_per_magnetic_atom": -10.9}, {"order": "spins opposed in all of the Cu–Cu pairs at 7.16 Å, half at 7.30 Å and none at 8.85 Å", "energy_meV_per_magnetic_atom": -10.1}, {"order": "spins opposed in none of the Cu–Cu pairs at 7.16 Å, all at 7.30 Å and all at 8.85 Å", "energy_meV_per_magnetic_atom": -5.0}, {"order": "parallel spins", "energy_meV_per_magnetic_atom": 0}]}, "structure": {"cell": {"a": 12.73, "b": 7.164, "c": 8.851, "beta": 90.47}, "sites": [["Rb", "2a", 0, 0, 0], ["Rb", "4i", 0.3312, 0, 0.3169], ["Cu", "2c", 0, 0, 0.5], ["Hg", "4i", 0.3385, 0, 0.8179], ["Cl", "2b", 0, 0.5, 0], ["Cl", "4e", 0.25, 0.25, 0], ["Cl", "4i", 0.1962, 0, 0.6264], ["Cl", "8j", 0.0515, 0.2274, 0.3305]], "relaxed_in": "r²SCAN+U+rVV10 (U = 3 eV on Cu)", "starting_structure": "a calculated one from the Alexandria database"}, "ground_state": {"method": "r²SCAN+U+rVV10", "program": "dft", "energy_above_hull_meV_per_atom": 30}, "notes_on_the_results": {"notes": ["By their coarse meshes of k-points, the list's energies can be several meV off.", "The crystal's relaxation began in space group P-3m1 with 15 atoms in the primitive cell, and didn't keep that symmetry.", "Spins are opposed in all of the Cu–Cu pairs at 7.16 Å and in half at 7.30 Å. The spins form alternating (−1 1 1) layers, 5.1 Å apart. With its spins parallel, the net moment is 1.00 μB per formula unit, which counts the spin outside the spheres too.", "This is the lowest state found from seven collinear starts. The list's distances and energies, per Cu, are from rougher runs with fewer k-points, on the structure relaxed from parallel spins. With the full k-points, and relaxed only where that promised a gain, this state lies 11.8 meV per Cu below parallel spins. Relaxing this order promised next to no gain, so its structure is the one to which the parallel start relaxed. The list leaves out further states, from +1.4 up.", "The electrons with a U may settle in several states, and this is the lowest that a search found in this cell. The orbitals with a U have less symmetry than the starting structure, and the atoms were free to follow."]}}